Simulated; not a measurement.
{"formula": "Ba2GaAl2", "space_group": "C2/m", "property": "relaxed structure and formation energy", "method": {"name": "r²SCAN", "program": "dft", "known_error": "On alloys and other crystals with few anions or none in our tests, it missed measured formation enthalpies by 0.05 eV per atom and volumes by 1.5% on average. Its competing phases and elements may have used any of our builds. Put on one zero, their energies agreed within 0.13 meV per atom in nine of ten, but about one magnetic run in fifty ended in another state."}, "notes": ["A learned potential took the relaxation's first steps, and DFT finished it. No distortion of lower symmetry was looked for, except any that an order of spins or orbitals brings, so the crystal may be unstable against one.", "The hull is built from a list of measured and predicted phases of these elements, in the same method. Most of those were relaxed by a learned potential and then loosely by DFT, which in a few left the potential's cell as it was.", "The states at the Fermi level are averaged over about 0.1 eV.", "A label such as Ba1 counts that element's sites, in the structure's order.", "The formation energy is relative to bcc Ba, α-Ga and fcc Al.", "Our list of phases has no other structure of this formula, so none was compared."], "values": {"formation_energy_eV_per_atom": -0.317, "energy_above_hull_meV_per_atom": 80, "cohesive_energy_eV_per_atom": 3.14, "band_gap_eV": 0.0, "states_at_fermi_level_per_eV_per_atom": 0.6, "unenhanced_sommerfeld_coefficient_mJ_per_K2_per_mol_of_atoms": 1.41, "density_g_per_cm3": 4.05, "volume_Å3_per_atom": 32.7, "magnetic_order": "none", "dimensions_of_bonding": 3, "is_polar": false, "nearest_neighbours_Å": {"Ga–Al": 2.6, "Ba–Al": 3.45}, "neighbours": {"Ba1": "6 Al at 3.45 to 3.84 Å, 2 Ga at 3.47 Å and 6 Ba (2 at 4.03, 2 at 4.40 and 2 at 4.50 Å)", "Ba2": "7 Al at 3.60 to 3.78 Å, 4 Ga (2 at 3.65 and 2 at 3.72 Å) and 6 Ba (2 at 4.40, 2 at 4.49 and 2 at 4.50 Å)", "Ga": "3 Al (2 at 2.60 and 1 at 2.65 Å) and 6 Ba (2 at 3.47, 2 at 3.65 and 2 at 3.72 Å)", "Al1": "2 Ga at 2.60 Å, 1 Al at 2.63 Å and 6 Ba at 3.45 to 3.76 Å", "Al2": "1 Ga at 2.65 Å, 1 Al at 2.87 Å (Ga–Al–Al 119°) and 7 Ba at 3.51 to 3.84 Å"}, "lowest_mixture_of_other_formulas": [{"formula": "Ba3Ga2Al3", "space_group": "P6_3/mmc", "share_of_atoms": 0.56, "formation_energy_eV_per_atom": -0.426, "structure_is_from": "the Materials Project"}, {"formula": "Ba4Ga2Al3", "space_group": "P6_3/mmc", "share_of_atoms": 0.27, "formation_energy_eV_per_atom": -0.398, "structure_is_from": "our own calculations"}, {"formula": "Ba7Al10", "space_group": "R-3m", "share_of_atoms": 0.17, "formation_energy_eV_per_atom": -0.299, "structure_is_from": "the Materials Project"}], "energy_above_that_mixture_meV_per_atom": 80}, "structure": {"cell": {"a": 13.035, "b": 4.505, "c": 12.111, "beta": 113.14}, "sites": [["Ba", "4i", 0.1185, 0, 0.3981], ["Ba", "4i", 0.2851, 0, 0.8582], ["Ga", "4i", 0.4489, 0, 0.1881], ["Al", "4i", 0.0304, 0, 0.9084], ["Al", "4i", 0.408, 0, 0.3854]], "relaxed_in": "r²SCAN", "before_relaxation": {"source": "a calculated one from the Alexandria database", "space_group": "C2/m", "cell": {"a": 13.059, "b": 4.53, "c": 12.117, "beta": 113.21}, "sites": [["Ba", "4i", 0.118, 0, 0.3978], ["Ba", "4i", 0.2856, 0, 0.8578], ["Ga", "4i", 0.4475, 0, 0.1874], ["Al", "4i", 0.0319, 0, 0.9094], ["Al", "4i", 0.4073, 0, 0.3866]]}}, "notes_on_the_results": {"notes": ["No moments survive from a start with parallel spins. The first, coarse run had moments, which died in the relaxation."]}, "run_times": {"relaxation_and_ground_state": ["The learned potential PET-MAD, first guess at the structure, which DFT may not use (10 atoms): 9 s on 4 vCPUs (AMD EPYC).", "r²SCAN single point, 2 runs (10 atoms): 10 s (120 k-points, light settings) and 19 s (30 k-points, spin-polarised) on 4 vCPUs (AMD EPYC).", "r²SCAN single point, 2 runs (10 atoms): 9 s (288 k-points) and 9 s (120 k-points, spin-polarised, light settings) on 16 vCPUs (AMD EPYC).", "r²SCAN relaxation (10 atoms, 135 k-points, spin-polarised, 5 steps): 30 s on 16 vCPUs (AMD EPYC).", "r²SCAN single point with band energies (10 atoms, 162 k-points, bands at 218 k-points): 14 s on 16 vCPUs (AMD EPYC).", "Together these used 19 vCPU-minutes."]}}